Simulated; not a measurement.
{"formula": "FeTaO4", "space_group": "Pnc2", "property": "refractive index and optical absorption", "method": {"name": "r²SCAN+U by independent particles, moved to HSE06's gap, without excitons, local fields, phonons or spin–orbit coupling", "program": "dft", "known_error": "We have no test on magnets, and in our tests on 54 other crystals with direct gaps over 1.2 eV, it missed the refractive index measured below the gap by 3% on average."}, "notes": ["In a magnet one shift for all transitions is crude, and those within an ion's own shell, which colour many such crystals, are missing.", "The onsets share the error of HSE06's gap. In our tests on 44 magnetic insulators of 3d metals, HSE06 missed the measured gap, mostly an edge of absorption, by 0.7 eV on average, and was usually too wide.", "Coordinates of k are in the reciprocal axes of the conventional cell.", "The remaining notes are on the crystal's structure and ground state.", "In our tests on oxides, the gap in r²SCAN with a U missed measured ones by 0.5 eV on average, and was about as often too wide as too narrow.", "r²SCAN+U can choose the wrong magnetic order, or give one to a crystal that really has none."], "structure": {"cell": {"a": 5.005, "b": 4.666, "c": 5.624}, "sites": [["Fe", "2a", 0, 0, 0], ["Ta", "2b", 0.5, 0, 0.3474], ["O", "4c", 0.1775, 0.2245, 0.2809], ["O", "4c", 0.3361, 0.7297, 0.5546]], "relaxed_in": "r²SCAN+U (U = 2.5 eV on Fe)", "starting_structure": "a calculated one from the Alexandria database"}, "values": {"refractive_index_at_long_wavelengths": 2.25, "electronic_permittivity": 5.04, "refractive_index_at_589_nm": 2.33, "refractive_index_at_589_nm_by_polarisation": {"along a": 2.36, "along b": 2.36, "along c": 2.26}, "birefringence_at_long_wavelengths": 0.093, "birefringence_at_589_nm": 0.1, "abbe_number": 19, "onset_of_direct_absorption_at_1_per_μm_eV": 3.83, "onset_above_band_gap_eV": 0.08, "onset_of_direct_absorption_at_10_per_μm_eV": 4.01, "direct_absorption_at_589_nm_per_μm": 0, "efficiency_of_an_ideal_solar_cell_0.5_μm_thick_by_direct_absorption_percent": 0.2}, "ground_state": {"method": "r²SCAN+U", "program": "dft", "energy_above_hull_meV_per_atom": 13, "magnetic_order": "antiferromagnetic"}, "notes_on_the_results": {"notes": ["Every transition is moved up by 1.03 eV, which makes the least direct gap 3.78 eV, as in HSE06. The band gap in HSE06 is 3.74 eV, and without phonons nothing is absorbed between the two.", "The transition across r²SCAN+U's least direct gap, at a point near k = (0.2, 0.25, 0), is weak: its Kane energy 2|p|²/m is 0.02 eV, as a mean over polarisations (0.00 along a, 0.05 along b and 0.03 along c). The first transition at that point whose mean Kane energy is 1 eV or more lies 2.94 eV higher.", "The polarisations' onsets lie close together: their spread, from where one reaches 1 per μm to where all do, is 0.04 eV.", "Up to 11 eV, the mean ε₂, smoothed by 0.1 eV, has peaks of 4.6 at 4.9 eV, 6.4 at 6.7 eV and 3.3 at 10.0 eV.", "The remaining notes are on the crystal's structure and ground state.", "The crystal lies 13 meV per atom above another structure of this formula, one from the Materials Project in space group P2/c."]}, "run_times": {"this_property": ["HSE06 single point with band energies (12 atoms, 54 k-points, bands at 11 k-points, spin-polarised): 24 s on 16 vCPUs (AMD EPYC).", "r²SCAN+U single point with independent-particle optics (12 atoms, 300 k-points, 150-point k-mesh for the optics, 105 bands, k·p interpolation between the k-points, spin-polarised): 60 s on 16 vCPUs (AMD EPYC).", "r²SCAN+U single point with independent-particle optics (12 atoms, 300 k-points, 1 k-point for the optics, 38 empty bands, spin-polarised): 51 s on 16 vCPUs (AMD EPYC).", "Together these used 36 vCPU-minutes."]}}